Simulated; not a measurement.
{"formula": "RbTmO2", "space_group": "R-3m", "property": "lattice thermal conductivity", "of": {"temperature_K": 300}, "method": {"name": "the phonons' Boltzmann equation with three-phonon, four-phonon and isotope scattering, and wave-like tunnelling between branches, on forces from r²SCAN", "program": "Our DFT code, phono3py 4.13 and FourPhonon 1.3, with our own scripts for the force constants", "known_error": "In our test of r²SCAN near 300 K on 44 crystals that are bonded in three dimensions, it lay typically 13% above single crystals' measured values and 50% above polycrystals', and one in ten was off by a factor of 2."}, "notes": ["The conductivity is a mean over directions, for the perfect lattice as it is at 0 K, whether or not that survives to this temperature.", "The force constants were fitted to the forces in 108 randomly displaced supercells, with Born charges found by perturbation theory in our DFT code with r²SCAN.", "The strongest bonds set the cubic forces' share, which says little of a loosely held atom.", "The carriers' medians are weighted by the heat that each mode carries, and that of the free path needn't be the product of the other two. These medians follow whichever modes still carry the heat, so more scattering can raise them.", "The carriers' speed along a direction is only its part that way, and the figures that name no direction are of the mean.", "Branches are counted from the lowest at each wavevector.", "The phonons' mesh has 3,969 wavevectors, and a listed mode's share of the heat is that of all its equivalent wavevectors together. The modes nearest Γ also stand for the longer waves that the mesh misses, so their shares, and those of the lowest frequencies, depend on the mesh.", "Tunnelling between branches is in the conductivity, and is left out of the shares of the heat and of the medians.", "The grains' walls are taken to scatter every phonon. The values by axis within one grain include tunnelling.", "The 4f levels of Tm, which scatter phonons and hold heat in a real crystal, are left out.", "Wavevectors q are in the reciprocal axes of the conventional cell.", "Our tests of these vibrations against measurement had no crystal with a partly filled 4f shell in the core.", "The remaining notes are on the crystal's structure and ground state.", "Tm is calculated as trivalent, with its 4f electrons held in the core, so their moment and levels are left out. Its PAW file is pslibrary's, regenerated with an added f projector that was set by agreement with VASP.", "Tm's empty 4f level may really lie below the conduction band, and narrow the gap.", "The gap in r²SCAN is usually too narrow, unless a real 4f level lies inside it."], "structure": {"cell": {"a": 3.413, "c": 19.455}, "sites": [["Rb", "3a", 0, 0, 0], ["Tm", "3b", 0, 0, 0.5], ["O", "6c", 0, 0, 0.2244]], "relaxed_in": "r²SCAN", "starting_structure": "a measured one from the Crystallography Open Database"}, "values": {"conductivity_W_per_m_K": 9.3, "conductivity_by_axis_W_per_m_K": {"a": 11, "b": 11, "c": 5.1}, "isotopically_pure_conductivity_W_per_m_K": 9.3, "conductivity_in_100_nm_grains_W_per_m_K": 6.9, "conductivity_by_axis_within_one_100_nm_grain_W_per_m_K": {"a": 8.5, "b": 8.5, "c": 3.6}, "frequency_below_which_heat_is_carried_in_100_nm_grains_cm-1": {"50%": 95, "90%": 172}, "percent_of_heat_by_the_lowest_three_branches_in_100_nm_grains": 51, "lattice_thermal_diffusivity_mm2_per_s": 4.2, "isochoric_heat_capacity_MJ_per_m3_K": 2.2, "heat_carriers": {"median_free_path_nm": 21, "median_speed_km_per_s": 2.4, "median_lifetime_ps": 9.4, "percent_of_heat_capacity_that_carries_half_the_heat": 4.0}, "heat_carriers_along_the_best_direction": {"median_speed_km_per_s": 1.9, "median_lifetime_ps": 9.1, "percent_of_heat_capacity_that_carries_half_the_heat": 2.8}, "heat_carriers_along_the_worst_direction": {"median_speed_km_per_s": 1.6, "median_lifetime_ps": 12, "percent_of_heat_capacity_that_carries_half_the_heat": 1.0}, "frequency_below_which_heat_is_carried_cm-1": {"50%": 87, "90%": 156}, "percent_of_heat_by_frequency_cm-1": {"0 to 50": 25, "50 to 100": 37, "100 to 150": 27, "150 to 200": 6, "200 to 250": 0, "250 to 300": 1, "over 300": 5}, "percent_of_heat_by_branch": {"1": 15, "2": 21, "3": 22, "4": 13, "5": 16, "6": 7, "7 to 12": 6}, "modes_that_carry_the_most_heat": [{"branch": 3, "at": "q = (1/21, 0, 0)", "equivalent_wavevectors": 6, "frequency_cm-1": 29, "speed_km_per_s": 5.3, "lifetime_ps": 73, "percent_of_heat": 3.9}, {"branch": 2, "at": "q = (1/21, 0, 0)", "equivalent_wavevectors": 6, "frequency_cm-1": 18, "speed_km_per_s": 3.2, "lifetime_ps": 110, "percent_of_heat": 2.1}, {"branch": 1, "at": "q = (1/21, 0, 1/3)", "equivalent_wavevectors": 6, "frequency_cm-1": 21, "speed_km_per_s": 2.7, "lifetime_ps": 130, "percent_of_heat": 1.8}, {"branch": 2, "at": "q = (1/21, 0, 1/3)", "equivalent_wavevectors": 6, "frequency_cm-1": 25, "speed_km_per_s": 3.1, "lifetime_ps": 59, "percent_of_heat": 1.0}, {"branch": 3, "at": "q = (0, 1/21, 1/3)", "equivalent_wavevectors": 6, "frequency_cm-1": 35, "speed_km_per_s": 4.4, "lifetime_ps": 30, "percent_of_heat": 1.0}, {"branch": 2, "at": "q = (0, 1/21, 1/3)", "equivalent_wavevectors": 6, "frequency_cm-1": 25, "speed_km_per_s": 3.1, "lifetime_ps": 57, "percent_of_heat": 1.0}, {"branch": 3, "at": "q = (1/21, 1/21, 0)", "equivalent_wavevectors": 6, "frequency_cm-1": 49, "speed_km_per_s": 4.9, "lifetime_ps": 25, "percent_of_heat": 0.9}, {"branch": 3, "at": "q = (1/21, 1/21, 1/3)", "equivalent_wavevectors": 12, "frequency_cm-1": 53, "speed_km_per_s": 4.7, "lifetime_ps": 14, "percent_of_heat": 0.8}], "heat_capacity_weighted_anharmonic_linewidth_percent_of_frequency": 1.7, "cubic_forces_at_classical_thermal_displacements_percent_of_harmonic": 18, "four_phonon_percent_of_heat_carrying_phonons_scattering": 13, "tunnelling_percent_of_conductivity": 1}, "ground_state": {"method": "r²SCAN", "program": "our DFT code", "energy_above_hull_meV_per_atom": 0, "magnetic_order_without_4f_moments": "none"}, "notes_on_the_results": {"notes": ["The conductivity would be 22% higher without four-phonon scattering, and 7% lower in the relaxation-time approximation.", "Our own correction for the longest sound waves, which phono3py's mesh samples poorly, gives 6% of the conductivity.", "By the fitted force constants, the lowest optical mode at Γ is 71 cm⁻¹, moving the atoms mostly perpendicular to c, with 70% of its kinetic energy on Rb and 29% on Tm; and the lowest mode of the waves that double the cell, at q = (0, 0, 3/2), is 42 cm⁻¹, moving the atoms mostly perpendicular to c, with 88% of its kinetic energy on Tm and 12% on O. A mode can be low because its atoms are heavy, so these shares needn't show which atom is held most loosely.", "A separate calculation of its harmonic spectrum, by frozen waves, found no imaginary mode at its own wavevectors."]}, "run_times": {"this_property": ["Drawing of randomly displaced supercells: 1 s on 4 vCPUs (AMD EPYC).", "Our DFT code, r²SCAN single point, 108 runs: from 5 s (16 atoms, 2×2×2 k-mesh) to 22 s (32 atoms, 12 k-points) on 4 vCPUs (AMD EPYC), summing to 20 min.", "Our DFT code, r²SCAN single point, 4 runs (32 atoms, 18 k-points): 9 to 11 s each on 16 vCPUs (AMD EPYC), summing to 39 s.", "Our DFT code, r²SCAN DFPT permittivity and Born charges with their ground state (4 atoms, 196 k-points, 256-point k-mesh for the field's response in a reduced basis, 672-point k-mesh for the sum of the electric susceptibility): 91 s on 4 vCPUs (AMD EPYC).", "phono3py and FourPhonon, phonon Boltzmann transport with three-phonon scattering and randomly sampled four-phonon processes, after a fit of force constants to given forces (4 atoms, 3,969 three-phonon q-points): 5.5 min on 16 vCPUs (AMD EPYC).", "Together these used 3.0 vCPU-hours."]}}